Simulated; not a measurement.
{"formula": "C4H10N4Na2O7", "space_group": "P-1", "property": "Bader charges", "method": {"name": "r²SCAN+rVV10, with Bader's analysis of the density", "program": "our DFT code", "known_error": "In our tests on over 100 crystals, our DFT code's and VASP's mean charges of an element differed by 0.01 e in the median, and by about 0.3 e at most, in perchlorates, where our DFT code's match a calculation with all the electrons."}, "notes": ["Sites are numbered by element in the order of the structure's list, and are given only where an element's atoms differ by 0.05 e or more.", "A Bader charge is not an oxidation state: in a salt it's usually smaller, and in an alloy it also counts how the atoms share the space.", "Our own script averages the atoms' charges, and gives any maximum of the density on a bond between two like atoms of a non-metal or metalloid to those atoms.", "The remaining notes are on the crystal's structure and ground state.", "The gap in r²SCAN+rVV10 is typically 20 to 30% too narrow, by our tests."], "caution": "The crystal's structure or ground state is in some doubt; see the notes after the results.", "values": {"mean_charges_e": {"Na": 0.9, "C": 0.4, "O": -0.93, "N": 0.05, "H": 0.29}, "charges_of_unlike_sites_e": {"C1": -0.02, "C2": 0.61, "C3": 1.06, "C4": -0.05, "O1": -0.67, "O2": -0.71, "O3": -1.27, "O4": -1.29, "O5": -0.71, "O6": -0.66, "O7": -1.2, "N1": 0.21, "N2": -0.07, "N3": -0.08, "N4": 0.15, "H1": 0.07, "H2": 0.07, "H3": 0.07, "H4": 0.63, "H5": 0.62, "H6": 0.08, "H7": 0.61, "H8": 0.63, "H9": 0.07, "H10": 0.08}, "mean_basin_volumes_Å3": {"Na": 8.7, "C": 7.7, "O": 16.7, "N": 9.4, "H": 4.3}}, "structure": {"cell": {"a": 6.521, "b": 8.377, "c": 9.575, "alpha": 93.59, "beta": 103.93, "gamma": 96.55}, "sites": [["Na", "2i", 0.1017, 0.363, 0.4069], ["Na", "2i", 0.2846, 0.0249, 0.596], ["C", "2i", -0.0127, 0.769, 0.0252], ["C", "2i", 0.19, 0.7713, 0.1435], ["C", "2i", 0.39, 0.8139, 0.0846], ["C", "2i", 0.3849, 0.7306, 0.9412], ["O", "2i", 0.02, 0.5402, 0.2244], ["O", "2i", 0.0722, 0.0791, 0.3665], ["O", "2i", 0.2143, 0.2876, 0.6422], ["O", "2i", 0.2371, 0.6356, 0.5532], ["O", "2i", 0.3408, 0.8749, 0.3903], ["O", "2i", 0.3738, 0.4238, 0.2871], ["O", "2i", 0.4692, 0.0811, 0.8514], ["N", "2i", 0.0628, 0.9875, 0.2526], ["N", "2i", 0.1923, 0.6109, 0.1986], ["N", "2i", 0.1993, 0.8857, 0.27], ["N", "2i", 0.3747, 0.5567, 0.2298], ["H", "2i", 0.0253, 0.3341, 0.053], ["H", "2i", -0.0082, 0.878, 0.9693], ["H", "2i", 0.1495, 0.2408, 0.9284], ["H", "2i", 0.1214, 0.3408, 0.692], ["H", "2i", 0.2789, 0.712, 0.4883], ["H", "2i", 0.2774, 0.787, 0.8584], ["H", "2i", 0.3577, 0.3325, 0.6975], ["H", "2i", 0.3714, 0.6137, 0.6167], ["H", "2i", 0.3211, 0.6031, 0.9311], ["H", "2i", 0.458, 0.2531, 0.0797]], "relaxed_in": "r²SCAN+rVV10", "starting_structure": "a measured one from the Crystallography Open Database"}, "ground_state": {"method": "r²SCAN+rVV10", "program": "our DFT code", "energy_above_hull_meV_per_atom": 426, "magnetic_order": "none"}, "notes_on_the_results": {"notes": ["The remaining notes are on the crystal's structure and ground state.", "The crystal's relaxation moved far from the starting structure.", "Its volume ends 6% smaller than in the measured structure from which it began. The calculation leaves out thermal and zero-point expansion."]}, "run_times": {"this_property": ["Our DFT code, r²SCAN+rVV10 single point with Bader charges (54 atoms, 90 k-points): 36 s on 16 vCPUs (AMD EPYC)."]}}